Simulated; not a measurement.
{"series": "A molecule parts over two of the surface's atoms (the etchant: HX; the proton's relay: none; the surface: bare GaSb(110); the earlier steps: 1 × HX on one Sb; the atoms to which its halves are drawn: Ga and SbH)", "what_changes": "the halogen X", "about": "These values are gathered from the members' own records, and the series may have further members that aren't given here. A pair of members is compared in the methods that have both. The methods disagree on it if two put it in opposite orders, each by more than any stated margin, and it's otherwise too close to tell if one is within that margin. Signs are counted likewise. A percentage is null where the mean size is within the margin. Agreement between methods doesn't show that they're right.", "quantities": [{"quantity": "the barrier from the lowest earlier minimum on the surface to the saddle, in eV", "methods_and_checks": ["Plane-wave PAW DFT on slabs in VASP 6.6.1, with no zero-point terms. A learned potential proposed the structures, r²SCAN+rVV10 converged them, and any other method is a single point on those. This sort of step hasn't been checked against measurements. Where 17 saddles from the same search were set against experiments, mostly for small molecules on silicon and metals, r²SCAN+rVV10's energy from the gas was off by 0.38 eV on average (70% of their mean size), and too low in 16. These checks, and any counts of repeated searches, are from calculations in our DFT code, another code. The quickest 26 of 28 steps that were searched afresh in both codes had the same sort of outcome, though in one a search found only a part of the path. Their r²SCAN+rVV10 barriers and other energies differed by a mean 0.018 eV (under 2%), and by at most 0.05 eV but for two reaction energies (0.13 and 0.28 eV), whose searches probably found different products. The other 2 weren't compared. RPBE has no dispersion term, so can put a state that dispersion binds, as it does a large adsorbed molecule, far too high. The methods' agreement is therefore also counted without it."], "members": [{"member": "F", "note": "Its own record lists a doubt. It counts from an adsorbed form off the path, in which the gas lies 5.7 Å from the nearest of the surface's reacting atoms, and 0.43 eV of it in r²SCAN+rVV10 is only the rise from there to the path's start.", "r²SCAN+rVV10": 1.15, "HSE06-D3(BJ)": 1.21, "rev-vdW-DF2": 1.01, "RPBE": 0.92}, {"member": "Cl", "r²SCAN+rVV10": 0.76, "HSE06-D3(BJ)": 0.84, "rev-vdW-DF2": 0.69, "RPBE": 0.67}, {"member": "Br", "note": "Its own record lists a doubt.", "r²SCAN+rVV10": 0.67, "HSE06-D3(BJ)": 0.71, "rev-vdW-DF2": 0.6, "RPBE": 0.58}], "agreement": {"margin": 0.03, "all methods but RPBE": {"on_each_member's_sign": {"agree": 3, "disagree": 0}, "on_each_pair's_order": {"agree": 3, "disagree": 0}}, "all methods": {"on_each_member's_sign": {"agree": 3, "disagree": 0}, "on_each_pair's_order": {"agree": 3, "disagree": 0}}, "HSE06-D3(BJ) against r²SCAN+rVV10": {"on_each_member's_sign": {"agree": 3, "disagree": 0}, "on_each_pair's_order": {"agree": 3, "disagree": 0}, "mean_difference": 0.06, "mean_absolute_difference_as_percent_of_the_mean_size": 7.0, "mean_absolute_difference_in_changes_between_members_as_percent_of_their_mean_size": 8.3}, "rev-vdW-DF2 against r²SCAN+rVV10": {"on_each_member's_sign": {"agree": 3, "disagree": 0}, "on_each_pair's_order": {"agree": 3, "disagree": 0}, "mean_difference": -0.0933, "mean_absolute_difference_as_percent_of_the_mean_size": 10.9, "mean_absolute_difference_in_changes_between_members_as_percent_of_their_mean_size": 14.6}, "RPBE against r²SCAN+rVV10": {"on_each_member's_sign": {"agree": 3, "disagree": 0}, "on_each_pair's_order": {"agree": 3, "disagree": 0}, "mean_difference": -0.137, "mean_absolute_difference_as_percent_of_the_mean_size": 15.9, "mean_absolute_difference_in_changes_between_members_as_percent_of_their_mean_size": 29.2}}}, {"quantity": "the largest rise on the whole way from the reactants to the products, any desorption included, in eV", "methods_and_checks": ["Plane-wave PAW DFT on slabs in VASP 6.6.1, with no zero-point terms. A learned potential proposed the structures, r²SCAN+rVV10 converged them, and any other method is a single point on those. This sort of step hasn't been checked against measurements. Where 17 saddles from the same search were set against experiments, mostly for small molecules on silicon and metals, r²SCAN+rVV10's energy from the gas was off by 0.38 eV on average (70% of their mean size), and too low in 16. These checks, and any counts of repeated searches, are from calculations in our DFT code, another code. The quickest 26 of 28 steps that were searched afresh in both codes had the same sort of outcome, though in one a search found only a part of the path. Their r²SCAN+rVV10 barriers and other energies differed by a mean 0.018 eV (under 2%), and by at most 0.05 eV but for two reaction energies (0.13 and 0.28 eV), whose searches probably found different products. The other 2 weren't compared. RPBE has no dispersion term, so can put a state that dispersion binds, as it does a large adsorbed molecule, far too high. The methods' agreement is therefore also counted without it."], "members": [{"member": "F", "note": "Its own record lists a doubt. It counts from an adsorbed form off the path, in which the gas lies 5.7 Å from the nearest of the surface's reacting atoms, and 0.43 eV of it in r²SCAN+rVV10 is only the rise from there to the path's start.", "r²SCAN+rVV10": 1.15, "HSE06-D3(BJ)": 1.21, "rev-vdW-DF2": 1.01, "RPBE": 0.92}, {"member": "Cl", "r²SCAN+rVV10": 0.76, "HSE06-D3(BJ)": 0.84, "rev-vdW-DF2": 0.69, "RPBE": 0.67}, {"member": "Br", "note": "Its own record lists a doubt.", "r²SCAN+rVV10": 0.67, "HSE06-D3(BJ)": 0.71, "rev-vdW-DF2": 0.6, "RPBE": 0.58}], "agreement": {"margin": 0.03, "all methods but RPBE": {"on_each_member's_sign": {"agree": 3, "disagree": 0}, "on_each_pair's_order": {"agree": 3, "disagree": 0}}, "all methods": {"on_each_member's_sign": {"agree": 3, "disagree": 0}, "on_each_pair's_order": {"agree": 3, "disagree": 0}}, "HSE06-D3(BJ) against r²SCAN+rVV10": {"on_each_member's_sign": {"agree": 3, "disagree": 0}, "on_each_pair's_order": {"agree": 3, "disagree": 0}, "mean_difference": 0.06, "mean_absolute_difference_as_percent_of_the_mean_size": 7.0, "mean_absolute_difference_in_changes_between_members_as_percent_of_their_mean_size": 8.3}, "rev-vdW-DF2 against r²SCAN+rVV10": {"on_each_member's_sign": {"agree": 3, "disagree": 0}, "on_each_pair's_order": {"agree": 3, "disagree": 0}, "mean_difference": -0.0933, "mean_absolute_difference_as_percent_of_the_mean_size": 10.9, "mean_absolute_difference_in_changes_between_members_as_percent_of_their_mean_size": 14.6}, "RPBE against r²SCAN+rVV10": {"on_each_member's_sign": {"agree": 3, "disagree": 0}, "on_each_pair's_order": {"agree": 3, "disagree": 0}, "mean_difference": -0.137, "mean_absolute_difference_as_percent_of_the_mean_size": 15.9, "mean_absolute_difference_in_changes_between_members_as_percent_of_their_mean_size": 29.2}}}, {"quantity": "the saddle's energy from the gas, in eV", "methods_and_checks": ["Plane-wave PAW DFT on slabs in VASP 6.6.1, with no zero-point terms. A learned potential proposed the structures, r²SCAN+rVV10 converged them, and any other method is a single point on those. This sort of step hasn't been checked against measurements. Where 17 saddles from the same search were set against experiments, mostly for small molecules on silicon and metals, r²SCAN+rVV10's energy from the gas was off by 0.38 eV on average (70% of their mean size), and too low in 16. These checks, and any counts of repeated searches, are from calculations in our DFT code, another code. The quickest 26 of 28 steps that were searched afresh in both codes had the same sort of outcome, though in one a search found only a part of the path. Their r²SCAN+rVV10 barriers and other energies differed by a mean 0.018 eV (under 2%), and by at most 0.05 eV but for two reaction energies (0.13 and 0.28 eV), whose searches probably found different products. The other 2 weren't compared. RPBE has no dispersion term, so can put a state that dispersion binds, as it does a large adsorbed molecule, far too high. The methods' agreement is therefore also counted without it."]}, {"quantity": "the adsorption energy, in eV", "methods_and_checks": ["Plane-wave PAW DFT on slabs in VASP 6.6.1, with no zero-point terms. A learned potential proposed the structures, r²SCAN+rVV10 converged them, and any other method is a single point on those. This sort of step hasn't been checked against measurements. Where 17 saddles from the same search were set against experiments, mostly for small molecules on silicon and metals, r²SCAN+rVV10's energy from the gas was off by 0.38 eV on average (70% of their mean size), and too low in 16. These checks, and any counts of repeated searches, are from calculations in our DFT code, another code. The quickest 26 of 28 steps that were searched afresh in both codes had the same sort of outcome, though in one a search found only a part of the path. Their r²SCAN+rVV10 barriers and other energies differed by a mean 0.018 eV (under 2%), and by at most 0.05 eV but for two reaction energies (0.13 and 0.28 eV), whose searches probably found different products. The other 2 weren't compared. RPBE has no dispersion term, so can put a state that dispersion binds, as it does a large adsorbed molecule, far too high. The methods' agreement is therefore also counted without it."]}, {"quantity": "the reaction energy, in eV", "methods_and_checks": ["Plane-wave PAW DFT on slabs in VASP 6.6.1, with no zero-point terms. A learned potential proposed the structures, r²SCAN+rVV10 converged them, and any other method is a single point on those. This sort of step hasn't been checked against measurements. Where 17 saddles from the same search were set against experiments, mostly for small molecules on silicon and metals, r²SCAN+rVV10's energy from the gas was off by 0.38 eV on average (70% of their mean size), and too low in 16. These checks, and any counts of repeated searches, are from calculations in our DFT code, another code. The quickest 26 of 28 steps that were searched afresh in both codes had the same sort of outcome, though in one a search found only a part of the path. Their r²SCAN+rVV10 barriers and other energies differed by a mean 0.018 eV (under 2%), and by at most 0.05 eV but for two reaction energies (0.13 and 0.28 eV), whose searches probably found different products. The other 2 weren't compared. RPBE has no dispersion term, so can put a state that dispersion binds, as it does a large adsorbed molecule, far too high. The methods' agreement is therefore also counted without it."], "members": [{"member": "F", "note": "Its own record lists a doubt. Its path ends as F (on 1 Ga) + *SbH–H. It's to the lowest product found, which is at another bond or site than the path. The path's own is -0.09 eV in r²SCAN+rVV10, from a higher form of the surface. This value counts from a form of the surface 0.35 eV below the prepared one in r²SCAN+rVV10. ", "r²SCAN+rVV10": -0.1, "HSE06-D3(BJ)": 0.07, "rev-vdW-DF2": -0.05, "RPBE": 0.22}, {"member": "Cl", "note": "Its path ends as Cl (on 1 Ga) + *SbH–H.", "r²SCAN+rVV10": -0.48, "HSE06-D3(BJ)": -0.46, "rev-vdW-DF2": -0.42, "RPBE": 0.0}, {"member": "Br", "note": "Its own record lists a doubt. Its path ends as Br (on 1 Ga) + *SbH–H.", "r²SCAN+rVV10": -0.65, "HSE06-D3(BJ)": -0.69, "rev-vdW-DF2": -0.6, "RPBE": -0.13}], "agreement": {"margin": 0.03, "all methods but RPBE": {"on_each_member's_sign": {"agree": 2, "disagree": 1}, "on_each_pair's_order": {"agree": 3, "disagree": 0}}, "all methods": {"on_each_member's_sign": {"agree": 1, "disagree": 1, "too_close_to_tell": 1}, "on_each_pair's_order": {"agree": 3, "disagree": 0}}, "HSE06-D3(BJ) against r²SCAN+rVV10": {"on_each_member's_sign": {"agree": 2, "disagree": 1}, "on_each_pair's_order": {"agree": 3, "disagree": 0}, "mean_difference": 0.05, "mean_absolute_difference_as_percent_of_the_mean_size": 18.7, "mean_absolute_difference_in_changes_between_members_as_percent_of_their_mean_size": 38.2}, "rev-vdW-DF2 against r²SCAN+rVV10": {"on_each_member's_sign": {"agree": 3, "disagree": 0}, "on_each_pair's_order": {"agree": 3, "disagree": 0}, "mean_difference": 0.0533, "mean_absolute_difference_as_percent_of_the_mean_size": 13.0, "mean_absolute_difference_in_changes_between_members_as_percent_of_their_mean_size": 1.8}, "RPBE against r²SCAN+rVV10": {"on_each_member's_sign": {"agree": 1, "disagree": 1, "too_close_to_tell": 1}, "on_each_pair's_order": {"agree": 3, "disagree": 0}, "mean_difference": 0.44, "mean_absolute_difference_as_percent_of_the_mean_size": 107.3, "mean_absolute_difference_in_changes_between_members_as_percent_of_their_mean_size": 36.4}}}]}